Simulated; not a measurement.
{"formula": "BaRu6O12", "space_group": "P4/n", "property": "relaxed structure and formation energy", "method": {"name": "r²SCAN", "program": "dft", "known_error": "On oxides and halides in our tests, it missed measured formation enthalpies by 0.07 eV per atom and volumes by 1% on average. Its competing phases and elements may have used one too. Put on one zero, their energies agreed within 0.13 meV per atom in nine of ten, but about one magnetic run in fifty ended in another state."}, "notes": ["A learned potential took the relaxation's first steps, and DFT finished it. No distortion of lower symmetry was looked for, except any that an order of spins or orbitals brings, so the crystal may be unstable against one.", "The hull is built from a list of measured and predicted phases of these elements, in the same method. Most of those were relaxed by a learned potential and then loosely by DFT, which in a few left the potential's cell as it was.", "In our tests the cohesive energies of 22 transition metals missed by 0.4 eV per atom on average, and a compound carries its elements' errors in proportion.", "A label such as Ba1 counts that element's sites, in the structure's order.", "The formation energy is relative to bcc Ba, hcp Ru and O₂ molecules.", "Our list of phases has no other structure of this formula, so none was compared.", "Without a U, r²SCAN can turn an insulating oxide or halide with moments into a metal.", "The calculation leaves out spin–orbit coupling, which is strong on Ru, and can change or remove the moments, and with them the order and any gap.", "r²SCAN can give a metal moments that are too large, or that the real one lacks, and can choose the wrong order."], "caution": "Some of these results are doubtful; see the notes after them.", "values": {"formation_energy_eV_per_atom": -1.373, "energy_above_hull_meV_per_atom": 13, "cohesive_energy_eV_per_atom": 5.26, "band_gap_eV": 0.0, "states_at_fermi_level_per_eV_per_atom": 0.3, "unenhanced_sommerfeld_coefficient_mJ_per_K2_per_mol_of_atoms": 0.7, "density_g_per_cm3": 6.73, "volume_Å3_per_atom": 12.15, "magnetic_order": "antiferromagnetic", "kind_of_order_is_decided_in_this_method": true, "net_moment_μB_per_formula_unit": 0.0, "dimensions_of_bonding": 3, "is_polar": false, "nearest_neighbours_Å": {"Ru–O": 1.9, "Ba–O": 2.72}, "neighbours": {"Ba1 and Ba2": "8 O (4 at 2.72 and 4 at 3.12 to 3.13 Å) [4 more O at 3.40 to 3.42 Å]", "Ru1, Ru2 and Ru3": "6 O at 1.90 to 2.07 Å [RuO₆ octahedron, angles 77 to 105°]", "O1 and O2": "3 Ru at 2.03 to 2.06 Å and 1 Ba at 2.72 Å", "O3": "3 Ru (1 at 2.04 and 2 at 2.07 Å) and 2 Ba at 3.12 and 3.13 Å", "O4, O5 and O6": "3 Ru at 1.90 to 2.00 Å"}, "shortest_distances_of_other_pairs_Å": {"Ru–Ru": 3.0, "Ba–Ru": 3.61, "Ba–Ba": 3.97}, "lowest_mixture_of_other_formulas": [{"formula": "RuO2", "space_group": "P4_2/mnm", "share_of_atoms": 0.711, "formation_energy_eV_per_atom": -1.193, "structure_is_from": "the Materials Project"}, {"formula": "BaRuO3", "space_group": "P6_3/mmc", "share_of_atoms": 0.263, "formation_energy_eV_per_atom": -2.047, "structure_is_from": "the Materials Project"}, {"formula": "Ru", "share_of_atoms": 0.026}], "energy_above_that_mixture_meV_per_atom": 13}, "structure": {"origin_choice": 2, "cell": {"a": 9.883, "c": 9.452}, "sites": [["Ba", "2c", 0.25, 0.25, 0.1254], ["Ba", "2c", 0.25, 0.25, 0.7055], ["Ru", "8g", 0.0816, 0.6008, 0.9171], ["Ru", "8g", 0.08, 0.6053, 0.5829], ["Ru", "8g", 0.0817, 0.6037, 0.2502], ["O", "8g", 0.0515, 0.4006, 0.2487], ["O", "8g", 0.0517, 0.4008, 0.5843], ["O", "8g", 0.0543, 0.3965, 0.9168], ["O", "8g", 0.0892, 0.7947, 0.9163], ["O", "8g", 0.0906, 0.7969, 0.2503], ["O", "8g", 0.0927, 0.7975, 0.5832]], "relaxed_in": "r²SCAN", "before_relaxation": {"source": "a calculated one from the Materials Project", "space_group": "P4/n", "origin_choice": 2, "cell": {"a": 9.967, "c": 9.502}, "sites": [["Ba", "2c", 0.25, 0.25, 0.125], ["Ba", "2c", 0.25, 0.25, 0.7047], ["Ru", "8g", 0.0814, 0.5966, 0.9188], ["Ru", "8g", 0.0814, 0.6041, 0.583], ["Ru", "8g", 0.0836, 0.6028, 0.2491], ["O", "8g", 0.0512, 0.3998, 0.2493], ["O", "8g", 0.0506, 0.3997, 0.5846], ["O", "8g", 0.0568, 0.3912, 0.9156], ["O", "8g", 0.0896, 0.7938, 0.9164], ["O", "8g", 0.0913, 0.798, 0.2496], ["O", "8g", 0.094, 0.7979, 0.5835]]}}, "measured": ["Measurements find no magnetic order, down to 2 K, by magnetometry, on single crystals (quoted by Vera Stimpson et al., Physical Review B, 2018)."], "notes_on_the_results": {"notes": ["The states at the Fermi level are averaged over about 0.1 eV. Its bands overlap so little that this average may be what gives it most of them, so they and the Sommerfeld coefficient are only rough.", "Through its 8 O, each Ba shares a face with 1 Ba, edges with 4 Ru, and corners with 16 Ru. Through its 6 O, Ru1 shares edges with 1 Ba and 4 Ru, and corners with 3 Ba and 4 Ru (Ru–O–Ru 127 to 128°). Through its 6 O, Ru2 shares edges with 4 Ru, and corners with 3 Ba and 4 Ru (Ru–O–Ru 127 to 128°). Through its 6 O, Ru3 shares edges with 1 Ba and 4 Ru, and corners with 2 Ba and 4 Ru (Ru–O–Ru 127 to 128°).", "The relaxed crystal is itself among the listed phases, one from the Materials Project, and the Materials Project or the COD lists a sample in its space group.", "Any gap is under 0.05 eV, as the valence and conduction bands touch or nearly do."]}, "run_times": {"relaxation_and_ground_state": ["The learned potential PET-MAD, first guess at the structure, which DFT may not use (76 atoms): 28 s on 4 vCPUs (Intel Xeon).", "r²SCAN single point, with its SCF unconverged, 3 runs (76 atoms, spin-polarised): from 20 min (3×3×3 k-mesh) to 38 min (36 k-points, light settings) on 4 vCPUs, summing to 94 min.", "r²SCAN single point, with its SCF unconverged, 19 runs (76 atoms, 36 k-points, spin-polarised, light settings): 11 to 38 min each on 16 vCPUs (AMD EPYC), summing to 8.5 h.", "r²SCAN single point, 17 runs (76 atoms, spin-polarised): from 4.7 min (36 k-points, light settings) to 1.9 h (96 k-points) on 16 vCPUs (AMD EPYC), summing to 6.4 h.", "r²SCAN single point, 23 runs (76 atoms, 36 k-points, spin-polarised, light settings): 7.5 min to 1.8 h each on 32 vCPUs, summing to 13 h.", "r²SCAN single point, 2 runs (76 atoms, 36 k-points, spin-polarised, light settings): 59 s to 2.0 min each on one H100 GPU.", "r²SCAN relaxation, 3 runs (76 atoms, 54 k-points, spin-polarised): from 2.2 min to 4.4 min (both of those: 7 steps) on 16 vCPUs (AMD EPYC), summing to 11 min.", "r²SCAN single point, 6 runs (76 atoms, 36 k-points, light settings): from 60 s to 6.3 min (both of those: spin-polarised) on 4 vCPUs, summing to 19 min.", "r²SCAN single point, 40 runs (spin-polarised): from 66 s to 4.1 min (both of those: 76 atoms, 36 k-points, light settings) on 16 vCPUs (AMD EPYC), summing to 87 min.", "r²SCAN relaxation, with its SCF unconverged, 2 runs (76 atoms, 54 k-points, spin-polarised): 54 to 62 min each on 16 vCPUs (AMD EPYC).", "r²SCAN relaxation, 2 runs (76 atoms, 54 k-points, spin-polarised): 2.8 h (9 steps) and 4.4 h (14 steps) on 32 vCPUs (AMD EPYC).", "r²SCAN single point with band energies, 3 runs (76 atoms, 96 k-points, spin-polarised): from 7.7 min (bands at 120 k-points) to 14 min (bands at 114 k-points) on 16 vCPUs (AMD EPYC), summing to 30 min.", "Together these used 954 vCPU-hours and 2.9 min of an H100."]}}